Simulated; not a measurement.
{"formula": "Pt3Si", "space_group": "C2/m", "property": "Seebeck coefficient against doping and temperature", "of": {"carriers": "holes"}, "method": {"name": "Boltzmann equation at a constant relaxation time, on HSE06's bands with spin–orbit coupling, as our own script fitted them to its levels and r²SCAN's", "program": "The DFT code and BoltzTraP2 26.3.1", "known_error": "In our tests on five undoped semimetals at 300 K, it had the wrong sign in two, and missed the measured coefficients by 8 to 79 μV/K, while it gave another, Fe₂VAl, a false gap of about 1 eV. In later tests with the DFT code on ScAs and WSi₂, whose bands overlap by over 1 eV, it had the right signs, and missed their small coefficients by up to 7 μV/K. Our only test on a doped crystal whose bands overlap by over 0.1 eV in r²SCAN was Cu₃SbSe₄, which is really a semiconductor, and there it missed measured coefficients by up to 370 μV/K."}, "notes": ["BoltzTraP2 interpolated the bands from 638 k-points that symmetry leaves distinct, and misses further points near the edges by about 17 meV.", "Each mass is that of one parabolic band with as many holes and the same conductivity or Seebeck coefficient. Those are of the holes alone, and count the undoped crystal's own among them.", "The values without an axis are for grains of all orientations side by side. In so low a symmetry the axes are the conductivity's principal ones, which are found anew at each doping and temperature.", "While one sign of carrier conducts, the coefficient depends on how the relaxation time changes with energy, and not on its length. The second set of values has scattering in proportion to the density of states, which in doped crystals missed measurements by more, nearly always falling short, and sometimes had the wrong sign. Among undoped semimetals it had the measured sign in CoSi, NbP, NbAs, TaAs and ScAs, but on r²SCAN's bands not in Fe₂VAl.", "Doping only moves the Fermi level in the static crystal's bands, which is crude at 10²¹ per cm³. Phonon drag and polarons are left out, and whether the crystal can be so doped or so heated isn't calculated."], "caution": "Some of these results are doubtful; see the notes after them.", "values": {"seebeck_coefficient_microvolt_per_K": null}, "structure": {"cell": {"a": 7.685, "b": 7.859, "c": 5.39, "beta": 132.98}, "sites": [["Pt", "4g", 0, 0.1827, 0], ["Pt", "4h", 0, 0.2741, 0.5], ["Pt", "4i", 0.2848, 0, 0.6418], ["Si", "4i", 0.2879, 0, 0.0794]], "relaxed_in": "r²SCAN", "starting_structure": "a calculated one from the Materials Project"}, "ground_state": {"method": "r²SCAN", "program": "dft", "energy_above_hull_meV_per_atom": 72, "magnetic_order": "none"}, "notes_on_the_results": {"notes": ["The interpolation misses further points near the edges by about 17 meV, which is more than our check allows. So the figures are only a guide, and aren't counted as this crystal's values.", "The bands are r²SCAN's, corrected by a fit to HSE06's own levels at 59 k-points. Near the edges the fit misses a point that is left out of it by about 15 meV, on average.", "The bands have an overlap of 0.57 eV, against an overlap of 0.50 eV in r²SCAN with spin–orbit coupling. A narrow gap or an overlap can change much with the method, and these results with it. HSE06 was made self-consistent on a thin k-mesh, which can widen a narrow gap by about 0.05 eV.", "Within 0.3 eV of their top, the valence bands have maxima at a point near k = (0.44, 0.54, 0.03) (4 valleys) and at a point near k = (0, 0.21, 0) (2 valleys, 0.23 eV lower). Here k is in the reciprocal axes of the conventional cell. Valleys with a barrier of under 15 meV between them count as one.", "If the real crystal has a gap, even HSE06 may leave it too narrow or closed, since the structure was relaxed without one, which can move the bonds that set it.", "The undoped crystal's own electrons and holes change the coefficient by 10 μV/K or more up to 10²¹ per cm³ at 300 K, up to 10²¹ at 600 K and up to 10²¹ at 900 K, and the second set's often at heavier doping and lower temperature too. Those values hang on the overlap, and on giving electrons and holes the same relaxation time.", "The undoped values hang on the overlap, and the coefficient above all on the assumption that electrons and holes have the same relaxation time. At 300, 600 and 900 K the two sets disagree even in its sign, so the bands alone don't settle it.", "The highest power factor is sought among the dopings of 10¹⁷ to 10²¹ per cm³ that give the coefficient the carriers' own sign, and leave the Fermi level within 0.5 eV of the overlap. At 300, 600 and 900 K it is still rising at one of those limits. At 300, 600 and 900 K its coefficient is under 100 μV/K in size, so the carriers' own conduction of heat would leave a poor thermoelectric."]}, "run_times": {"this_property": ["r²SCAN+SOC single point with band energies, 10 runs (8 atoms, 432 k-points): from 18 s (bands at 10 k-points) to 38 s (bands at 100 k-points) on 16 vCPUs (AMD EPYC), summing to 4.5 min.", "Gaussian-process model of a hybrid's correction to the bands, 4 runs: 1 to 2 s each on 4 vCPUs (AMD EPYC), summing to 6 s.", "HSE06+SOC single point with band energies, 3 runs (8 atoms, 3×3×3 k-mesh, light settings): from 3.8 min (bands at 15 k-points) to 4.9 min (bands at 19 k-points) on 16 vCPUs (AMD EPYC), summing to 13 min.", "BoltzTraP2, band interpolation and Boltzmann transport (8 atoms, 7 bands, 638 irreducible k-points): 8 s on 4 vCPUs (AMD EPYC).", "BoltzTraP2, band interpolation and search for valleys (8 atoms, 7 bands, 638 irreducible k-points): 6 s on 4 vCPUs (AMD EPYC).", "Together these used 4.6 vCPU-hours."]}}